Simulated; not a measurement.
{"film": "ZrSi2", "face": "ZrSi₂(021)", "precursor": "ZrCl4", "co_reactants": ["Si2Cl6", "H2"], "about": "A calculated cycle of thermal atomic layer deposition (ALD), in growth on one face of the film itself, so it says nothing of nucleation on another material. Its values are calculated, and use a measurement only where they say so. The precursor and the process may never have been tried, and volatility wasn't calculated. * marks an adsorbed species, (g) a gas and (s) a solid. Formulas show which atoms are joined, and no multiple bonds.", "caveat": "In rev-vdW-DF2's tests of this slab with Cl, CO and an adatom, a finer k-mesh than the energies' moved an energy of adsorption by up to 0.02 eV (1.3%), a wider cell (where the site was the same) by 0.03 eV (2.3%), and more held layers by 0.10 eV (7.1%), where the percentages are of those energies' mean size. By rev-vdW-DF2's static energies this ending would take up more Si even at the film's Si-poor limit, so a lone fragment here binds to a face that would probably be partly covered.", "series": ["Thermal ALD on ZrSi₂(021) with Si2Cl6 and then H2, in which the metal's precursor changes", "Thermal ALD on ZrSi₂(021) from ZrCl4, in which the co-reactant changes", "Thermal ALD from ZrCl4 and Si2Cl6 and then H2, in which the film or its face changes"], "conditions": "ZrCl4 at 10 Pa for 2 s, then Si2Cl6 at 100 Pa for 10 s, then H2 at 100 Pa for 10 s, each followed by 5 s in vacuum.", "method": {"slab": "The slab was cut from the crystal at rev-vdW-DF2's lattice (a = 3.698, b = 14.789, c = 3.674 Å), and is 8.9 Å thick, with its lowest 56% of atoms held and Si outermost. In rev-vdW-DF2 it had the lowest surface energy, by only 2.8%, of 36 endings of 9 low-index faces that aren't polar, each in its smallest cell, at chemical potentials midway between those of the film's equilibria with its two neighbouring solids.", "dft": "Plane-wave PAW DFT in our DFT code. Each adsorbed fragment and each step was calculated alone on a slab about 11 to 14 Å wide. Learned potentials proposed poses and paths, and rev-vdW-DF2 gave the structures and the adsorbates' harmonic vibrations. r²SCAN+rVV10, optB88-vdW and RPBE are single points on those. optB88-vdW is close kin to rev-vdW-DF2, so their agreement shows little. RPBE has no dispersion, and can leave a molecule unbound on those structures, which acts as a false barrier to its landing, so its kinetics means little for bulky precursors.", "network": "The steps were listed by rule: the loss of each ligand, the scissions of small fragments, chosen transfers of H and of ligands, and the ways to volatile products. A step outside that list may be faster. A metal complex or silane that any of our cycles doses is taken only in the pose in which it lands, even where a step makes it on the face. Some have a form that is lower by 0.2 to about 2 eV, so such a step can be far too slow.", "rates": "Harmonic transition-state theory, on the adsorbates' own modes less a saddle's lowest, with those under 50 cm⁻¹ raised to that, and ideal gases with their full entropy. There's no tunnelling, and equivalent paths count once. Diffusion and a molecule's landing in its adsorbed state are assumed to have no barrier. An atom joins or leaves a solid, with no barrier, as a bare adatom. On a flat face a lone one usually lies well above the solid, so the last ligand may leave more easily at a real step or island. A metal atom can also do so with one of the face's O, as at a kink, and in a further run with one halogen. Either can give etching, which may or may not be real. Where DFT's layers of a compound film's own elements, or of Al or Zn, gather into islands, atoms also pass straight between those and the solids, which can speed etching as well as growth, though a step's values are a lone adatom's. Other atoms first have to leave theirs.", "simulation": "Our own mean-field rate equations, with 15 sites a nm² and nothing fitted to measurements, ran from the clean face for up to 100 cycles. Residues can go on building up for thousands, so even a growth that isn't marked as still changing may later fall, or stop. By-products never return, one with a metal, Si or B but no C or H leaves no faster than its vapour pressure in that functional allows (where it isn't also a reactant, and the calculated solids and 100 Pa of O2 can make it up; RPBE's is often many powers of ten above the others', and can give false etching), and the face keeps its structure. In a cycle, residues stay on top and block the face, and a solid that their chemical potentials favour is only noted. The precursor was also run by itself, on the steps that all its cycles on this face share, and once more with its metal's carbides, nitrides, oxides and phosphides free to grow and one atomic layer of the film within reach. Any carbon of its own can also become graphite, with no barrier, in a third such run, and in no other. In those three its own O, and its N except on a nitride, are crowded as its other fragments are. No other solid has a surface of its own, so the model can miss the growth of an oxide that ends a real window. The cycles ended sooner only where they repeated exactly, or were very slow to integrate. Any others are marked as still changing if their deposit varied by over 5% plus 0.005 atoms a nm² in the last 30, unless they swing. A swing's mean can depend on the time steps. The metal and each calculated compound of the film's two elements can grow, with no barrier to nucleation or to mixing, though a bare metal atom reaches a compound only through its pure solid, and one atomic layer of the earlier film can react in each cycle, or in the whole of a reactant's run by itself. Many windows rest on that depth. Si or B that nothing takes up stays adsorbed, so its dose limits itself by assumption. Bare foreign adatoms that are under 1e-20 a site name no solid, unless the face also holds islands of them, or bare carbon chains.", "crowding": "A fragment's binding weakens as in DFT's layers of it, or of one with the same two or more atoms other than H, and steeply beyond the densest, which a small cell can make too sharp for a large ligand. Any other, and NH3, is raised by the layer's spreading pressure times its van der Waals footprint, and if it's volatile by at most its binding. Any attraction in DFT's layers is left out, unless single atoms gather into islands. A gas with a calculated vapour pressure counts as volatile above 1e-4 Pa, a sharp switch that can itself start or stop the growth. Only this cycle's own layers lend their curves, so another cycle on this face may crowd the same fragment differently. A molecule that may lie on top of the layer takes almost no room, so one that evaporates slowly can pile up past a layer. A metal complex's saddle is raised as its reactants are, and any other by the mean of its two sides. There are no hydrogen bonds between unlike species, so NH3 and H2O are hindered too much. In 5678 of our rev-vdW-DF2 calculations of a fragment or a saddle in a layer of another, made after this rule was chosen, the mean rise was 0.52 eV, and 0.80 eV by this rule, whose mean error was 0.50 eV (77% of the rises' mean size). 40% of those layers were of O, CO, Cl or F, and 75% on pure metals. A full layer can jam, since a step's products need their whole size in it, which can give a false lack of growth. Growth can be very sensitive to those sizes: making one residue 7% smaller cut one cycle's a hundredfold, and giving fragments that differ only in H their own sizes, in place of one, moved some onsets by over 200 K, in several functionals alike. The model also assumes that H crowds only H, that bare metal atoms crowd only each other, that a co-reactant's own O, N, halogen, Si, B, Al or Zn species crowd only each other (but for O beside a halide or oxide precursor), and that all the rest crowd each other. In DFT's layers those groups do crowd each other. The assumption stands in for a real layer's defects and for reactions on top of it, so the groups' amounts can add up to more than a real face holds. One further run has a single group."}, "checks_against_measurements": ["This model missed our pass mark against published processes (70% of each outcome right, and temperatures within 50 K, better than guessing their median and 75% in order). So did an earlier version, whose cases guided its changes. It ran at its own doses, on flat faces, and is fitted to no case, but wasn't built blind to any. Growth counted, self-limited or not, at any temperature that the paper tried, unless one foreign solid stayed favoured. The figures are rev-vdW-DF2's. Its new cases are too few for a pass. Of 6 processes that grew the metal, it grew it in 3, but all of those are just old cases with one more dose. In 6 that grew an oxide or a nitride, it grew no metal, but nothing else either. For 7 precursors, its temperatures of decomposition were a mean 219 K from the published ones (42% of the absolute temperature; +162 K with its sign), or 120 K (23%; +40 K) if their carbon can become graphite, against 85 K for guessing their median. Many of the published ones are only upper bounds, and one is disputed. On the old cases, which are no test of the changes, it grew the metal in 19 of the 24 that did (RPBE in 4, and rev-vdW-DF2 in 2 if every adsorbate crowds every other), and wrongly in 3 of the 11 that didn't. It was off by 78 K (16%; +58 K) in 18 lowest reported temperatures of growth, against 47 K for guessing, and by 267 K (50%; +255 K) in 8 of decomposition, or 126 K (24%; +37 K) with graphite, against 86 K. Temperatures outside 50 to 650 °C count as those ends, and without graphite 9 of the 15 precursors didn't decompose below 650 °C. Most of the processes that grew the metal burn the ligands of Ru, Rh or Ir, and none confirms the model's growth from a chloride, or of a silicide or an aluminide.", "The model also missed our pass mark on published processes for Co, Cu, Ni, Pt, W and four nitrides, with no silicide or aluminide among them. They were listed beforehand, but the model was then changed after runs on closely related cycles, and a few weren't calculated. In rev-vdW-DF2 it grew the metal in 13 of 15 that did (7 if every adsorbate crowds every other, and 4 in RPBE), though two of those were only a Cu precursor's own decomposition. The count stayed at 13 until more of nitrogen's steps were added, which made it 14, but that came after these results had been seen, so the gain is no test. It grew the metal in just 2 of 12 more that had been set aside as poorer tests. It grew a conducting nitride in 2 of 10 that did, and only from 450 °C. Of 28 that gave an oxide, another nitride or nothing, it wrongly grew the conductor in 11 (4 with that crowding), and nothing in 14. With O₂ or O₃ as the only co-reactant, all 12 processes of Co, Cu, Ni and W really gave oxides, but it gave the metal in 7. It was off by a mean 122 K (23% of the absolute temperature; +89 K with its sign) in 11 lowest reported temperatures of growth, most of all on the nitrides, against 79 K for guessing their median. In 11 temperatures of decomposition, many only bounds and none on Cu or Ni, it was off by 264 K (51%; +264 K), or 135 K (26%; +84 K) with graphite, against 66 K. Those figures count as 650 °C the 2 that didn't grow below that, and the 7 that didn't decompose (1 with graphite).", "Against the tabulated enthalpies of 26 whole reactions of 12 precursors (halides, carbonyls and RuO₄), for each molecule of precursor, the mean absolute error was 1.57 eV (47% of the mean size) in rev-vdW-DF2, 1.59 (47%) in r²SCAN+rVV10, 1.94 (57%) in optB88-vdW and 1.76 (52%) in RPBE. Every one was too far uphill in every method, so the methods' spread doesn't show this error. VASP repeated three of them in all but RPBE, and was a further 0.05 to 0.36 eV uphill (2% to 13% of the error). In rev-vdW-DF2, 93 differences between them of over 0.3 eV (5.1 on average) were 15% off, and 95% had the right sign. So rev-vdW-DF2 missed our pass mark (0.5 eV and 15%). For 3 that burn two precursors' ligands, the mean absolute error was 5.53 eV (8.9% of the mean size) in rev-vdW-DF2, 4.46 (7.1%) in r²SCAN+rVV10, 5.67 (9.1%) in optB88-vdW and 4.88 (7.8%) in RPBE. So rev-vdW-DF2 missed our pass mark (the same).", "Against 15 barriers of small molecules on Ru, Rh, Ir and NiAl, derived from measurements (three are those of functionals that match molecular beams, one of them RPBE), the mean absolute error was 0.41 eV (46% of the mean size) in rev-vdW-DF2, 0.50 (55%) in r²SCAN+rVV10, 0.35 (39%) in optB88-vdW and 0.16 (18%) in RPBE. On average rev-vdW-DF2 put the 7 from the gas 0.56 eV (77%) too low, the 5 splittings on the surface 0.29 eV (31%) too low and the 3 recombinations 0.28 eV (22%) too high. In rev-vdW-DF2, 29 differences between them of over 0.2 eV (0.87 on average) were 58% off, and 86% had the right sign. So rev-vdW-DF2 missed our pass mark (0.2 eV and 25%, with differences under 50% off and 85% right in sign). RPBE met it. Trends between faces are barely tested. No measured case had a halogen, a precursor or a large ligand, or was on Mo or a silicide.", "Against 9 binding energies of H, O and small molecules on Ru, Rh and Ir, derived from measurements, the mean absolute error was 0.33 eV (29% of the mean size) in rev-vdW-DF2, 0.49 (43%) in r²SCAN+rVV10, 0.33 (29%) in optB88-vdW and 0.29 (25%) in RPBE. In rev-vdW-DF2, all of them were too strong. RPBE's error is mostly that of NH₃ and two alkanes, which it binds too weakly or not at all. In rev-vdW-DF2, 7 differences between them of over 0.2 eV (0.61 on average) were 25% off, and 100% had the right sign. So rev-vdW-DF2 missed our pass mark (0.2 eV and 25%, with differences under 50% off and 85% right in sign). Trends between faces are barely tested. No measured case had a halogen, a precursor or a large ligand, or was on Mo or a compound."], "this_network": {"fragments": 27, "steps": {"with a saddle": 34, "with no saddle on their lowest proposed path": 1, "with an estimated top": 1, "dropped, since a fragment of theirs falls apart by itself": 1}, "layers": 7}, "how_steps_are_given": "Each functional's list is the reaction energy and the barrier (electronic, in eV), and log10 of the rate constant per second at 200, 300 and 400 °C. All are for the bare face, and count from reactants that lie apart, so crowding changes them. A rate is the constant times each reactant's coverage, and a landing's is for one site at its dose's pressure. The bonds and the prefactor are rev-vdW-DF2's, and the prefactor goes with the electronic barrier at 300 °C. The lists of fastest steps rank only scissions, chosen transfers and desorption, and not additions or most other reverse steps, which may be faster.", "cycle": {"simulation": "rev-vdW-DF2's at 450 °C", "outcome": "self-limited growth", "its last cycle's balance for each Zr atom, to two figures, without traces but with side reactions, which an endless supply of gas can make huge": "ZrCl4(g) + Si2Cl6(g) + 5 H2(g) → 0.99 ZrSi2(s) + 0.051 SiCl2(g) + 10 HCl(g)", "route": "One closed route along that cycle's net flows, for one unit of ZrSi2. Others run beside it, so its net reaction needn't be the balance.", "net": {"reaction": "ZrCl4(g) + Si2Cl6(g) + 5 H2(g) → ZrSi2(s) + 10 HCl(g)", "electronic energy, and free energy at 200, 300 and 400 °C with each gas at 1 bar, in eV": {"rev-vdW-DF2": [7.81, 5.72, 5.29, 4.87], "r²SCAN+rVV10": [8.32, 6.23, 5.8, 5.37], "optB88-vdW": [8.57, 6.48, 6.05, 5.62], "RPBE": [7.62, 5.53, 5.1, 4.67]}, "agreement": "The functionals agree on the sign at 300 °C, where they differ by up to 0.95 eV, or 17% of its mean size."}, "doses": [{"dose": "ZrCl4", "sum": "ZrCl4(g) + Si* → ZrSi(s) + 4 Cl*", "steps": [{"step": "ZrCl4(g) → ZrCl4*", "rev-vdW-DF2": [-1.64, 0.0, 3.7, 3.7, 3.6], "r²SCAN+rVV10": [-1.64, 0.0, 3.7, 3.7, 3.6], "optB88-vdW": [-1.61, 0.0, 3.7, 3.7, 3.6], "RPBE": [0.02, 0.02, -1.9, -1.7, -1.4]}, {"step": "ZrCl4* → ZrCl3* + Cl*", "rev-vdW-DF2": [-0.67, 0.21, 11.1, 11.5, 11.8], "r²SCAN+rVV10": [-0.8, 0.05, 12.8, 12.9, 13.0], "optB88-vdW": [-0.62, 0.15, 11.8, 12.1, 12.3], "RPBE": [0.0, 13.0, 13.1, 13.1], "bonds_at_the_saddle": "Zr–Cl 3.19 Å", "log10_prefactor": 13.4}, {"step": "ZrCl3* → ZrCl2* + Cl*", "rev-vdW-DF2": [0.0, 0.9, 3.2, 4.9, 6.0], "r²SCAN+rVV10": [-0.05, 1.02, 1.9, 3.8, 5.1], "optB88-vdW": [0.07, 0.94, 2.7, 4.5, 5.7], "RPBE": [-0.04, 0.94, 2.7, 4.5, 5.7], "bonds_at_the_saddle": "Zr–Cl 3.36 Å", "log10_prefactor": 12.8}, {"step": "ZrCl2* → ZrCl* + Cl*", "rev-vdW-DF2": [0.06, 0.86, 3.7, 5.3, 6.4], "r²SCAN+rVV10": [0.02, 0.89, 3.4, 5.0, 6.2], "optB88-vdW": [0.09, 0.85, 3.8, 5.4, 6.5], "RPBE": [0.01, 0.6, 6.4, 7.5, 8.3], "bonds_at_the_saddle": "Zr–Cl 3.57 Å", "log10_prefactor": 12.8}, {"step": "ZrCl* → Zr* + Cl*", "rev-vdW-DF2": [0.65, 1.32, -1.9, 0.5, 2.3], "r²SCAN+rVV10": [0.66, 1.5, -3.7, -1.0, 1.0], "optB88-vdW": [0.72, 1.37, -2.4, 0.1, 1.9], "RPBE": [0.89, 1.64, -5.3, -2.2, -0.1], "bonds_at_the_saddle": "Zr–Cl 3.28 Å", "log10_prefactor": 12.2}, {"step": "Zr* → Zr(s)", "reaction_energy_eV": {"rev-vdW-DF2": 0.42, "r²SCAN+rVV10": 0.54, "optB88-vdW": 0.37, "RPBE": 0.44}}, {"step": "1/2 Zr(s) + Si* → 1/2 ZrSi2(s)", "times": "2", "reaction_energy_eV": {"rev-vdW-DF2": -0.78, "r²SCAN+rVV10": -0.8, "optB88-vdW": -0.73, "RPBE": -0.72}}, {"step": "ZrSi2(s) → ZrSi(s) + Si*", "reaction_energy_eV": {"rev-vdW-DF2": -0.1, "r²SCAN+rVV10": -0.19, "optB88-vdW": -0.13, "RPBE": -0.17}}]}, {"dose": "Si2Cl6", "sum": "ZrSi(s) + Si2Cl6(g) → ZrSi2(s) + 6 Cl* + Si*", "steps": [{"step": "Si2Cl6(g) → Si2Cl6*", "rev-vdW-DF2": [-0.52, 0.0, 4.7, 4.7, 4.4], "r²SCAN+rVV10": [-0.54, 0.0, 4.7, 4.7, 4.5], "optB88-vdW": [-0.7, 0.0, 4.7, 4.7, 4.6], "RPBE": [0.46, 0.46, -4.9, -3.8, -3.0]}, {"step": "Si2Cl6* → SiCl2SiCl3* + Cl*", "note": "Its top is the highest of several saddles.", "rev-vdW-DF2": [-1.69, 0.19, 10.0, 10.4, 10.6], "r²SCAN+rVV10": [-1.73, 0.26, 9.4, 9.8, 10.2], "optB88-vdW": [-1.56, 0.26, 9.3, 9.8, 10.1], "RPBE": [-0.96, 4.3, 5.6, 6.6], "bonds_at_the_saddle": "Si–Cl 2.11 Å", "log10_prefactor": 12.1}, {"step": "SiCl2SiCl3* → SiCl3* + SiCl2*", "rev-vdW-DF2": [-0.77, 5.1, 6.4, 7.4], "r²SCAN+rVV10": [-0.92, 0.96, 2.8, 4.5, 5.7], "optB88-vdW": [-0.69, 0.81, 4.3, 5.8, 6.8], "RPBE": [-0.86, 0.83, 4.1, 5.7, 6.7], "bonds_at_the_saddle": "Si–Si 2.64 Å", "log10_prefactor": 12.9}, {"step": "SiCl3* → SiCl2* + Cl*", "rev-vdW-DF2": [-0.67, 0.3, 9.2, 9.7, 10.1], "r²SCAN+rVV10": [-0.72, 0.5, 7.1, 8.0, 8.6], "optB88-vdW": [-0.58, 0.37, 8.4, 9.1, 9.6], "RPBE": [-0.63, 0.5, 7.1, 8.0, 8.6], "bonds_at_the_saddle": "Cl–Si 2.75 Å", "log10_prefactor": 12.4}, {"step": "SiCl2* → SiCl* + Cl*", "times": "2", "rev-vdW-DF2": [-0.87, 0.21, 10.0, 10.4, 10.7], "r²SCAN+rVV10": [-0.89, 0.34, 8.7, 9.3, 9.8], "optB88-vdW": [-0.77, 0.26, 9.5, 10.0, 10.3], "RPBE": [-0.78, 0.3, 9.1, 9.6, 10.0], "bonds_at_the_saddle": "Si–Cl 2.30 Å", "log10_prefactor": 12.3}, {"step": "SiCl* → Cl* + Si*", "times": "2", "rev-vdW-DF2": [-0.39, 0.64, 5.8, 7.0, 7.8], "r²SCAN+rVV10": [-0.43, 0.83, 3.8, 5.3, 6.4], "optB88-vdW": [-0.43, 0.59, 6.3, 7.4, 8.2], "RPBE": [-0.15, 0.93, 2.7, 4.4, 5.6], "bonds_at_the_saddle": "Si–Cl 2.58 Å", "log10_prefactor": 12.6}, {"step": "ZrSi(s) + Si* → ZrSi2(s)", "reaction_energy_eV": {"rev-vdW-DF2": 0.1, "r²SCAN+rVV10": 0.19, "optB88-vdW": 0.13, "RPBE": 0.17}}]}, {"dose": "H2", "sum": "5 H2(g) + 10 Cl* → 10 HCl(g)", "steps": [{"step": "H2(g) → H2*", "times": "5", "rev-vdW-DF2": [-0.14, 0.0, 4.8, 4.7, 4.7], "r²SCAN+rVV10": [-0.17, 0.0, 5.1, 5.0, 4.9], "optB88-vdW": [-0.11, 0.0, 4.4, 4.4, 4.5], "RPBE": [0.06, 0.06, 2.6, 2.9, 3.2]}, {"step": "H2* → 2 H*", "times": "5", "rev-vdW-DF2": [-0.97, 0.32, 10.5, 10.9, 11.2], "r²SCAN+rVV10": [-1.15, 0.31, 10.7, 11.1, 11.3], "optB88-vdW": [-0.96, 0.37, 10.1, 10.5, 10.9], "RPBE": [-0.93, 0.36, 10.1, 10.6, 10.9], "bonds_at_the_saddle": "H–H 1.20 Å", "log10_prefactor": 13.8}, {"step": "Cl* + H* → HCl*", "times": "10", "rev-vdW-DF2": [2.0, 2.05, -7.4, -3.5, -0.8], "r²SCAN+rVV10": [2.19, 2.24, -9.5, -5.3, -2.3], "optB88-vdW": [1.99, 2.03, -7.3, -3.4, -0.7], "RPBE": [1.85, 1.85, -5.8, -2.2, 0.3], "bonds_at_the_saddle": "Cl–H 1.30 Å", "log10_prefactor": 14.5}, {"step": "HCl* → HCl(g)", "times": "10", "rev-vdW-DF2": [0.23, 0.23, 12.6, 12.9, 13.1], "r²SCAN+rVV10": [0.24, 0.24, 12.5, 12.8, 13.0], "optB88-vdW": [0.25, 0.25, 12.5, 12.8, 13.0], "RPBE": [-0.18, 0.0, 13.0, 13.1, 13.1], "log10_prefactor": 15.0}]}]}, "competing_reactions": {"fastest_steps_of_each_reactant_and_ligand": {"ZrCl4*": [{"step": "ZrCl4* → ZrCl3* + Cl*", "values": "as above"}, {"step": "ZrCl4* + Si* → ZrCl3* + SiCl*", "rev-vdW-DF2": [-0.28, 0.65, 5.7, 6.9, 7.8], "r²SCAN+rVV10": [-0.37, 0.71, 5.1, 6.4, 7.3], "optB88-vdW": [-0.19, 0.7, 5.2, 6.5, 7.4], "RPBE": [-0.59, 0.57, 6.5, 7.6, 8.3], "bonds_at_the_saddle": "Zr–Cl 2.66 Å, Cl–Si 2.55 Å", "log10_prefactor": 12.6}, {"step": "ZrCl4* → ZrCl4(g)", "rev-vdW-DF2": [1.64, 1.64, 0.9, 3.8, 5.8], "r²SCAN+rVV10": [1.64, 1.64, 1.0, 3.8, 5.8], "optB88-vdW": [1.61, 1.61, 1.2, 4.0, 6.0], "RPBE": [-0.02, 0.0, 13.0, 13.1, 13.1], "log10_prefactor": 18.2}], "Si2Cl6*": [{"step": "Si2Cl6* → Si2Cl6(g)", "rev-vdW-DF2": [0.52, 0.52, 12.1, 12.9, 13.1], "r²SCAN+rVV10": [0.54, 0.54, 11.9, 12.7, 13.1], "optB88-vdW": [0.7, 0.7, 10.3, 11.4, 12.1], "RPBE": [-0.46, 0.0, 13.0, 13.1, 13.1], "log10_prefactor": 17.5}, {"step": "Si2Cl6* → 2 SiCl3*", "note": "Its top isn't a converged saddle, but is held where a learned potential's was. In DFT further bonds parted beyond its top.", "rev-vdW-DF2": [-1.79, 9.9, 10.4, 10.8], "r²SCAN+rVV10": [-1.94, 0.49, 7.8, 8.6, 9.3], "optB88-vdW": [-1.67, 0.38, 8.9, 9.6, 10.1], "RPBE": [-1.19, 0.92, 3.2, 4.9, 6.1], "log10_prefactor": 13.0}, {"step": "Si2Cl6* → SiCl2SiCl3* + Cl*", "values": "as above"}], "H2*": [{"step": "H2* → H2(g)", "rev-vdW-DF2": [0.14, 0.14, 13.0, 13.1, 13.1], "r²SCAN+rVV10": [0.17, 0.17, 13.0, 13.1, 13.1], "optB88-vdW": [0.11, 0.11, 13.0, 13.1, 13.1], "RPBE": [-0.06, 0.0, 13.0, 13.1, 13.1], "log10_prefactor": 14.3}, {"step": "H2* → 2 H*", "values": "as above"}, {"step": "H2* + Cl* → HCl* + H*", "rev-vdW-DF2": [1.03, 1.34, -0.4, 2.0, 3.7], "r²SCAN+rVV10": [1.04, 1.4, -1.1, 1.4, 3.2], "optB88-vdW": [1.02, 1.33, -0.3, 2.1, 3.8], "RPBE": [0.92, 1.27, 0.3, 2.6, 4.2], "bonds_at_the_saddle": "H–H 0.87 Å, H–Cl 1.77 Å", "log10_prefactor": 13.8}]}, "the_precursor_alone": {"about": "One dose and purge of the precursor on the clean face at 400 °C, in rev-vdW-DF2's simulation.", "gases_given_off_less_taken_up_per_nm2": {"ZrCl4(g)": -0.57}, "left_on_each_nm2": {"Si*": 4.4, "Cl*": 2.3}, "one_of_its_routes": "ZrSi2(s) + ZrCl4(g) → 2 ZrSi(s) + 4 Cl*", "steps": [{"step": "ZrCl4(g) → ZrCl4*", "values": "as above"}, {"step": "ZrCl4* → ZrCl3* + Cl*", "values": "as above"}, {"step": "ZrCl3* → ZrCl2* + Cl*", "values": "as above"}, {"step": "ZrCl2* → ZrCl* + Cl*", "values": "as above"}, {"step": "ZrCl* → Zr* + Cl*", "values": "as above"}, {"step": "Zr* → Zr(s)", "values": "as above"}, {"step": "ZrSi2(s) → ZrSi(s) + Si*", "times": "2", "values": "as above"}, {"step": "1/2 Zr(s) + Si* → 1/2 ZrSi2(s)", "times": "2", "values": "as above"}]}, "by_thermodynamics": {"about": "Each reactant's most favourable overall reaction by itself or with the film, whatever its rate, among the calculated solids and this network's gases, by rev-vdW-DF2's free energy at 300 °C.", "ZrCl4": "none", "Si2Cl6": {"reaction": "3/2 ZrSi2(s) + Si2Cl6(g) → 5 Si(s) + 3/2 ZrCl4(g)", "electronic energy, and free energy at 200, 300 and 400 °C with each gas at 1 bar, in eV": {"rev-vdW-DF2": [-1.03, -1.48, -1.57, -1.66], "r²SCAN+rVV10": [-1.08, -1.53, -1.62, -1.71], "optB88-vdW": [-1.55, -2.0, -2.09, -2.18], "RPBE": [-1.4, -1.86, -1.95, -2.04]}, "agreement": "The functionals agree on the sign at 300 °C, where they differ by up to 0.52 eV, or 29% of its mean size."}, "H2": "none"}, "decomposition_in_the_gas": {"method": "Single points in Gaussian bases in our DFT code, on PBE0-D3(BJ) structures, for the single steps that a search with the learned potential OrbMol-v2 found likeliest. Saddles have transition-state theory's rates, and bonds that break without one a ceiling, from rejoining at every collision. The rates are for 10 Pa of the vapour in 100 Pa of N2, and are forward ones alone, so less is lost where the products rejoin. Surfaces, chains and routes of several steps aren't counted, and can be far faster. Against 5 measured rates of silanes' and aluminium alkyls' eliminations at high pressure, the rates were off by a mean factor of 18.1 in ωB97M-V, 19.8 in PBE0-D3(BJ) and 86.0 in r²SCAN-D4. As free-energy barriers, in ωB97M-V, 8 differences between them of over 0.2 eV (0.68 on average) were 29% off, and 100% had the right sign. So ωB97M-V missed our pass mark (tenfold, with differences under 50% off and 85% right in sign). No transition metal's rate was checked, nor the slowing at low pressure. These rates aren't in the simulation.", "ZrCl4": {"fastest_at_400_°C": "ZrCl4 → ZrCl3 + Cl", "log10 of a ceiling on the calculated channels' forward rate per second at 200, 300 and 400 °C": {"ωB97M-V": [-35.0, -26.0, -19.9], "PBE0-D3(BJ)": [-35.0, -26.1, -19.9], "r²SCAN-D4": [-35.9, -26.8, -20.5], "ωB97M(2)": [-35.0, -26.0, -19.9], "CCSD(T)": [-34.6, -25.7, -19.7]}}, "Si2Cl6": {"fastest_at_400_°C": "Si2Cl6 → SiCl4 + SiCl2", "log10 of the calculated channels' forward rate per second at 200, 300 and 400 °C": {"ωB97M-V": [-7.2, -3.5, -1.0], "PBE0-D3(BJ)": [-7.7, -3.9, -1.3], "r²SCAN-D4": [-7.7, -4.0, -1.3], "ωB97M(2)": [-8.3, -4.4, -1.7], "CCSD(T)": [-8.8, -4.8, -2.1]}}, "H2": {"fastest_at_400_°C": "H2 → 2 H", "log10 of a ceiling on the calculated channels' forward rate per second at 200, 300 and 400 °C": {"ωB97M-V": [-39.8, -31.6, -25.8], "PBE0-D3(BJ)": [-38.0, -30.1, -24.5], "r²SCAN-D4": [-39.4, -31.3, -25.6], "ωB97M(2)": [-39.8, -31.6, -25.8], "CCSD(T)": [-40.2, -31.9, -26.1]}}}}, "simulated_growth": {"about": "Simulated every 25 °C. Growth is the metal's atoms a nm² in the last cycle, and counts from 0.15. It's unlimited, as in chemical vapour deposition, if it's over 30 or if a dose of the precursor by itself still deposits over a quarter as much after 200 to 1,900 s of it, on the shared steps, which lack any traps or routes that this cycle's add. That deposit may then still be changing, by tenfold or more. What one reactant deposits otherwise is named at about that share, and etching is a net loss of the metal. Such rates assume an endless supply of gas. Self-limited growth needn't be saturated, since the cycle may clear the residues that stop a reactant by itself. A window is where growth is self-limited, the metal's share of the deposit is within 9 at.% of the film's, the precursor doesn't go on depositing with its residues, and no foreign solid is named. One is named only if it's favoured at the end of every dose (in unlimited growth, of the precursor's), among the elements and the incomplete set of compounds, nearly all binary, that were calculated. The face also has to hold over one atom a nm² of each of its foreign elements, even if only in whole ligands, so a solid may be favoured within a window too. Of several, the one that gains most for each of its atoms is named, though another may be more stable. All four functionals put every checked deposition from a halide, a carbonyl or RuO4 too far uphill, by about half of its enthalpy's mean size, so a lack of growth, or etching, may be false even where they agree.", "rev-vdW-DF2": {"outcomes": {"50 to 250 °C": "no growth of ZrSi2, with solid ZrCl3 favoured", "275 to 425 °C": "no growth of ZrSi2", "450 to 525 °C": "self-limited growth", "550 to 600 °C": "no growth of ZrSi2", "625 to 650 °C": "etching; a dose converts or removes nearly all of the main solid within reach, so the amounts may depend on that assumed depth"}, "°C": [100, 150, 200, 250, 300, 350, 400], "Zr in a cycle": [0, 0, 0, -0.0059, 0, 0.0086, 0.065], "Si in a cycle": [0.0085, 0.0083, 0, 0, 0, 0.017, 0.13], "Zr from the precursor alone": [0, 0, 0, 0.028, 0, 0, 0], "still_changing_in_the_last_cycle": "275 °C", "at_400_°C_where_the_cycles_give_no_growth": {"left_on_each_nm2": {"Si*": 6.6, "Cl*": 2.6}, "most_limiting_step": "Cl* + H* → HCl*, in the dose and purge of H2. Its barrier on the bare face is 2.05 eV. Made ten times faster both ways, it raises the growth a few cycles later from 0.065 to 0.12, the most of 8 tried that pile up no residue. Over the last 20 of 200 more cycles the mean growth is 0.12 with that haste, and 0.065 without."}}, "r²SCAN+rVV10": {"outcomes": {"50 to 450 °C": "no growth of ZrSi2", "475 to 575 °C": "self-limited growth, off the film's composition", "600 to 650 °C": "no growth of ZrSi2"}, "°C": [100, 150, 200, 250, 300, 350, 400], "Zr in a cycle": [0, 0, 0, 0, 0, 0, 0], "Si in a cycle": [0, 0, 0, 0, 0, 0.0095, 0.031], "Zr from the precursor alone": [0, 0, 0, 0, 0.025, 0, 0], "at_400_°C_where_the_cycles_give_no_growth": {"left_on_each_nm2": {"Si*": 6.6, "Cl*": 3.2}, "most_limiting_step": "Cl* + H* → HCl*, in the dose and purge of H2. Its barrier on the bare face is 2.24 eV. Made ten times faster both ways, it raises the growth a few cycles later from 0.005 to 0.053, the most of 10 tried that pile up no residue. Over the last 20 of 200 more cycles the mean growth is 0.046 with that haste, and 0.011 without."}}, "optB88-vdW": {"outcomes": {"50 to 250 °C": "no growth of ZrSi2, with solid ZrCl3 favoured", "275 to 575 °C": "no growth of ZrSi2", "600 °C": "etching", "625 to 650 °C": "etching; a dose converts or removes nearly all of the main solid within reach, so the amounts may depend on that assumed depth"}, "°C": [100, 150, 200, 250, 300, 350, 400], "Zr in a cycle": [0, 0, 0, 0, 0.0064, 0.044], "Si in a cycle": [0.0074, 0.0072, -0.0052, 0, 0.013, 0.088], "Zr from the precursor alone": [0, 0, 0, 0.025, 0.02, 0, 0], "where_the_film_loses_almost_only_Si,_which_can't_last": "200 °C", "at_400_°C_where_the_cycles_give_no_growth": {"left_on_each_nm2": {"Si*": 6.6, "Cl*": 2.1}, "most_limiting_step": "Cl* + H* → HCl*, in the dose and purge of H2. Its barrier on the bare face is 2.03 eV. Made ten times faster both ways, it raises the growth a few cycles later from 0.044 to 0.075, the most of 9 tried that pile up no residue. Over the last 20 of 200 more cycles the mean growth is 0.075 with that haste, and 0.044 without."}}, "RPBE": {"outcomes": {"50 to 600 °C": "no growth of ZrSi2", "625 to 650 °C": "etching"}, "°C": [100, 150, 200, 250, 300, 350, 400], "Zr in a cycle": [0, 0, 0, 0, 0, 0, 0], "Si in a cycle": [0, 0, 0, 0, 0, 0, 0], "Zr from the precursor alone": [0, 0, 0, 0, 0, 0, 0], "at_400_°C_where_the_cycles_give_no_growth": {"left_on_each_nm2": {"Si*": 6.5}, "most_limiting_step": "SiCl2* → SiCl2(g), in the dose and purge of ZrCl4. Its barrier on the bare face is 1.68 eV. Made ten times faster both ways, it raises the growth a few cycles later from 0.00074 to 0.0025, the most of 10 tried that pile up no residue. Over the last 20 of 200 more cycles the mean growth is 0.0017 with that haste, and 0.00068 without."}}, "rev-vdW-DF2, if every adsorbate crowds every other": {"50 to 600 °C": "no growth of ZrSi2", "625 to 650 °C": "etching"}, "rev-vdW-DF2, if a metal atom can join or leave the film with one halogen, as at a kink": {"50 to 225 °C": "no growth of ZrSi2, with solid ZrCl3 favoured", "250 to 425 °C": "no growth of ZrSi2", "450 to 525 °C": "self-limited growth", "550 to 600 °C": "no growth of ZrSi2", "625 to 650 °C": "etching; a dose converts or removes nearly all of the main solid within reach, so the amounts may depend on that assumed depth"}}, "one_simulated_cycle": {"about": "Cycle 9 of rev-vdW-DF2's simulation at 450 °C, on each nm². Only the largest amounts are given.", "doses": [{"dose": "ZrCl4", "gases_given_off_less_taken_up": {"ZrCl4(g)": -0.38, "SiCl2(g)": 0.0089}, "left_after_its_purge": {"Si*": 6.6, "Cl*": 2.4}, "change_in_solids": {"ZrSi2(s)": -0.37}}, {"dose": "Si2Cl6", "gases_given_off_less_taken_up": {"ZrCl4(g)": 0.2, "Si2Cl6(g)": -0.18}, "left_after_its_purge": {"Si*": 6.6, "Cl*": 2.7}, "change_in_solids": {"ZrSi(s)": -0.73, "ZrSi2(s)": 0.55}}, {"dose": "H2", "gases_given_off_less_taken_up": {"HCl(g)": 1.8, "H2(g)": -0.91}, "left_after_its_purge": {"Si*": 6.6, "Cl*": 0.87}, "change_in_solids": {}}]}, "simulated_window_up_to_400_°C": {"rev-vdW-DF2": "none", "r²SCAN+rVV10": "none", "optB88-vdW": "none", "RPBE": "none", "agreement": "No functional has one.", "rev-vdW-DF2, if every adsorbate crowds every other": "none", "rev-vdW-DF2, if a metal atom can join or leave the film with one halogen, as at a kink": "none"}}